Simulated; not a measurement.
{"formula": "TiNi6Ge", "space_group": "P4/mmm", "property": "optical response and colour of a metal", "method": {"name": "r²SCAN", "program": "dft", "known_error": "In our tests on 21 metals, its reflectance near 633 nm missed the measured one by 4 percentage points in the median, but by 19 to 28 in copper, TiN and AuAl₂, and in an earlier test by 38 in VN."}, "notes": ["The spectrum is that of independent particles, without local fields or spin–orbit coupling. The free electrons' damping isn't calculated, but taken as 0.1 eV. The transitions between bands are smeared by 0.1 eV, and their lifetimes, which would smooth peaks and dips, are left out.", "A reflectance is a flat surface's at normal incidence, and the colour is that of its mirror reflection in daylight. They and ε are means over polarisations. The film is free-standing and has that mean ε, and the sunlight is AM1.5G. The sphere is far smaller than the wavelength, and a value for a range is a mean over photon energy.", "The lowest plasmon is taken as the first energy at which ε₁ rises through zero with an ε₂ under 2, or under 5 if that zero is sharp. The strongest peak of energy loss can lie far higher. Over 8 eV ε₁ often grazes zero, so the plasmon can be many eV wide, and another zero could have counted. Its energy hasn't been tested against measurement."], "structure": {"cell": {"a": 5.02, "c": 3.555}, "sites": [["Ti", "1a", 0, 0, 0], ["Ni", "2f", 0, 0.5, 0], ["Ni", "4k", 0.2501, 0.2501, 0.5], ["Ge", "1c", 0.5, 0.5, 0]], "relaxed_in": "r²SCAN", "starting_structure": "a calculated one from the Alexandria database"}, "values": {"unscreened_plasma_energy_of_free_electrons_eV": 2.29, "least_unscreened_plasma_energy_over_polarisations_eV": 2.22, "polarisation_of_plasmon_and_onset": "none, as they are those of the mean ε", "lowest_plasmon_eV": 16.21, "interband_onset_eV": null, "reflectance_percent": {"450 nm": 63, "550 nm": 64, "633 nm": 69, "650 nm": 69}, "permittivity_at_633_nm": {"ε1": -12, "ε2": 37}, "interband_ε2": {"0.5 eV": 35, "0.75 eV": 42, "1 eV": 47, "1.25 eV": 55, "1.5 eV": 66, "2 eV": 35, "3 eV": 14, "5 eV": 8.8}, "plasmonic_quality_−ε1/ε2_at_633_nm": 0.32, "colour_CIELAB": {"L*": 85, "a*": 3, "b*": 2, "C*": 4}, "sunlight_absorbed_by_an_opaque_piece_percent": 35, "daylight_through_a_10_nm_film_percent": 15, "width_of_hyperbolic_range_eV": 0.0, "absorption_of_a_small_sphere_in_water_um2_per_um3": {"400 to 700 nm": 12, "700 to 1350 nm": 2.1}, "mean_interband_ε2_from_800_to_2500_nm": 50}, "ground_state": {"method": "r²SCAN", "program": "dft", "energy_above_hull_meV_per_atom": 20, "magnetic_order": "none"}, "notes_on_the_results": {"notes": ["The free electrons' plasma energy is 2.29 eV (2.2 across c and 2.4 along c). The mean ε₁ first rises through zero at 0.25 eV, but with an ε₂ of 44 that is too damped to count as a plasmon. The lowest zero that is sharp, or has little loss, is the plasmon at 16.21 eV.", "Up to 8 eV, the mean ε₂ of the transitions between bands has a local peak of 69 at 1.4 eV. It is already over 1 at 0.3 eV, the lowest energy that is looked at, so no onset is given. A clear window, in which it stays under 1 just above the plasmon, is looked for only where the plasmon lies under 5 eV.", "The absorption of a small sphere of it in water has no strong, clear peak between 0.5 and 5 eV, but rises to 60 μm² per μm³ by 5 eV. The sphere's plasmon needs ε₁ near −3.5 and a small ε₂.", "From 1.59 eV to 1.81 eV, ε₁ is negative for one polarisation and positive for another, and that is the widest of several such stretches. But to count as hyperbolic it has to be larger in size than ε₂ in both, and no such range is 0.05 eV wide. Within that stretch it comes nearest at 1.64 eV, where ε is −5.8 + 66i across c and 3.2 + 43i along c."]}, "run_times": {"this_property": ["r²SCAN single point with independent-particle optics (8 atoms, 648 k-points, 324-point k-mesh for the optics, 134 bands, k·p interpolation between the k-points): 82 s on 4 vCPUs (AMD EPYC)."]}}